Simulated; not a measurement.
{"series": "A molecule breaks one of its bonds on a bare surface (the surface: bare monoclinic HfO₂(-111))", "what_changes": "the etchant", "about": "These values are gathered from the members' own records, and the series may have further members that aren't given here. A pair of members is compared in the methods that have both. The methods disagree on it if two put it in opposite orders, each by more than any stated margin, and it's otherwise too close to tell if one is within that margin. Signs are counted likewise. A percentage is null where the mean size is within the margin. Agreement between methods doesn't show that they're right.", "quantities": [{"quantity": "the barrier from the lowest earlier minimum on the surface to the saddle, in eV"}, {"quantity": "the largest rise on the whole way from the reactants to the products, any desorption included, in eV"}, {"quantity": "the saddle's energy from the gas, in eV"}, {"quantity": "the adsorption energy, in eV"}, {"quantity": "the reaction energy, in eV", "methods_and_checks": ["Plane-wave PAW DFT on slabs in the DFT code, with no zero-point terms. A learned potential proposed the structures, r²SCAN+rVV10 converged them, and any other method is a single point on those. This sort of step hasn't been checked against measurements. Where 17 saddles from the same search were set against experiments, mostly for small molecules on silicon and metals, r²SCAN+rVV10's energy from the gas was off by 0.38 eV on average (70% of their mean size), and too low in 16. RPBE has no dispersion term, so can put a state that dispersion binds, as it does a large adsorbed molecule, far too high. The methods' agreement is therefore also counted without it. A member's note names its product. In a plain one just one of the gas's bonds has parted, no halogen has taken the site of one of the surface's anions, and no two of those have bonded. A product that has reacted further can lie far lower, and so doesn't compare with plain ones."], "members": [{"member": "Br₂", "note": "Its path ends as Br (on 1 Hf and 1 O) + Br (on 2 Hf).", "r²SCAN+rVV10": -1.17, "HSE06-D3(BJ)": -1.18, "rev-vdW-DF2": -0.87, "RPBE": 0.26, "ωB97M-V": -1.12}, {"member": "CCl₄", "note": "Its own record lists a doubt. Its path ends as CCl₃ (near the surface, with no covalent bond to it) + Cl (on 1 Hf), where the CCl₃ is held as a cation, with a Bader charge of +0.6. It's to the lowest product found, which is at another bond or site than the path. The path's own is +0.03 eV in r²SCAN+rVV10. The lowest product found with no other bond of the gas parted is CCl₃ (on 2 Hf and 1 O) + Cl (on 1 Hf).", "r²SCAN+rVV10": -3.32, "HSE06-D3(BJ)": -3.34, "rev-vdW-DF2": -2.81, "RPBE": -1.32}, {"member": "CF₃I", "note": "Its path ends as CF₃ (on 1 Hf and 1 O) + I (on 2 Hf).", "r²SCAN+rVV10": -3.04, "HSE06-D3(BJ)": -3.15, "rev-vdW-DF2": -2.49, "RPBE": -1.29, "ωB97M-V": -3.2}, {"member": "CF₄", "note": "Its path ends as CF₃ (on 1 O) + F (on 1 Hf). It's to the lowest product found, which is at another bond or site than the path. The path's own is -2.22 eV in r²SCAN+rVV10. The lowest product found with no other bond of the gas parted is CF₃ (on 1 Hf and 1 O) + F (on 2 Hf).", "r²SCAN+rVV10": -2.68, "HSE06-D3(BJ)": -2.42, "rev-vdW-DF2": -2.33, "RPBE": -1.39, "ωB97M-V": -2.74}, {"member": "CHF₃", "note": "Its own record lists a doubt. At its highest saddle the molecule is also losing an H, so that isn't the saddle of the named bond's plain splitting. Its path ends as CF₂ (near the surface, with no covalent bond to it) + F (on 1 Hf) + H (on 1 O). It's to the lowest product found, which is at another bond or site than the path. The path's own is +0.21 eV in r²SCAN+rVV10. The lowest product found with no other bond of the gas parted is CHF₂ (on 1 Hf and 1 O) + F (on 1 Hf).", "r²SCAN+rVV10": -2.59, "HSE06-D3(BJ)": -2.41, "rev-vdW-DF2": -2.27, "RPBE": -1.43, "ωB97M-V": -2.59}, {"member": "CH₂F₂", "note": "Its path ends as CH₂F (on 1 Hf and 1 O) + F (on 1 Hf). It's to the lowest product found, which is at another bond or site than the path. The path's own is -2.30 eV in r²SCAN+rVV10. The lowest product found with no other bond of the gas parted is another form of CH₂F (on 1 Hf and 1 O) + F (on 1 Hf).", "r²SCAN+rVV10": -2.6, "HSE06-D3(BJ)": -2.36, "rev-vdW-DF2": -2.25, "RPBE": -1.31, "ωB97M-V": -2.56}, {"member": "CH₃Cl", "note": "Its path ends as CH₃ (on 1 O) + Cl (on 1 Hf). It's to the lowest product found, which is at another bond or site than the path. The path's own is -1.92 eV in r²SCAN+rVV10. The lowest product found with no other bond of the gas parted is CH₃ (on 1 O) + Cl (on 2 Hf).", "r²SCAN+rVV10": -1.98, "HSE06-D3(BJ)": -2.01, "rev-vdW-DF2": -1.7, "RPBE": -0.77, "ωB97M-V": -2.08}, {"member": "CH₃F", "note": "Its path ends as CH₃ (on 1 O) + F (on 1 Hf). It's to the lowest product found, which is at another bond or site than the path. The path's own is -2.07 eV in r²SCAN+rVV10. r²SCAN+rVV10 chose that product, and in RPBE the record's other one is lower. The lowest product found with no other bond of the gas parted is another form of CH₃ (on 1 O) + F (on 1 Hf).", "r²SCAN+rVV10": -2.19, "HSE06-D3(BJ)": -2.12, "rev-vdW-DF2": -1.95, "RPBE": -1.24, "ωB97M-V": -2.22}, {"member": "COF₂", "note": "Its path ends as COF (on 1 Hf and 1 O) + F (on 1 Hf). It's to the lowest product found, which is at another bond or site than the path. The path's own is -3.14 eV in r²SCAN+rVV10. The lowest product found with no other bond of the gas parted is COF (on 1 Hf and 1 O) + F (on 3 Hf).", "r²SCAN+rVV10": -3.27, "HSE06-D3(BJ)": -3.05, "rev-vdW-DF2": -2.85, "RPBE": -1.94, "ωB97M-V": -3.3}, {"member": "ClF₃", "note": "Its own record lists a doubt. It ends as ClF (on 1 O) + 2 F (each on 1 Hf). That has reacted further, for -3.93 eV in r²SCAN+rVV10, and the value is to the lowest product found that hasn't. The lowest product found with no other bond of the gas parted is ClF₂ (on 1 Hf and 1 O) + F (on 3 Hf).", "r²SCAN+rVV10": -3.89, "HSE06-D3(BJ)": -3.67, "rev-vdW-DF2": -3.38, "RPBE": -2.34, "ωB97M-V": -3.97}, {"member": "Cl₂", "note": "Its own record lists a doubt. Its path starts after some of the surface's atoms have changed their bonds, whose barrier wasn't calculated. Its path ends as Cl (on 1 Hf and 1 O) + Cl (on 1 Hf), with the surface's Hf91–O101 parted. It's to the lowest product found, which is at another bond or site than the path. The path's own is -1.04 eV in r²SCAN+rVV10. The lowest product found is Cl (on 1 O) + Cl (on 2 Hf).", "r²SCAN+rVV10": -1.53, "HSE06-D3(BJ)": -1.52, "rev-vdW-DF2": -1.21, "RPBE": -0.31, "ωB97M-V": -1.58}, {"member": "F₂", "note": "Its own record lists a doubt. Its path ends as F (on 1 Hf) + F (on 2 Hf), with the surface's O74–Hf91 and O79–O103 formed, and Hf97–O103 parted. It's to the lowest product found, which is at another bond or site than the path. The lowest product found with no halogen in an anion's site and no new bond between anions is another form of F (on 1 Hf) + F (on 2 Hf), which leaves two unpaired electrons on the surface's anions.", "r²SCAN+rVV10": -4.52, "HSE06-D3(BJ)": -3.99, "rev-vdW-DF2": -3.84, "RPBE": -3.08}, {"member": "NF₃", "note": "Its path ends as F (on 1 Hf) + NF₂ (on 1 Hf). It's to the lowest product found, which is at another bond or site than the path. The path's own is -1.08 eV in r²SCAN+rVV10. The lowest product also has Hf98–O108 parted, which its energy includes. The lowest product found with no other bond of the gas parted is F (on 2 Hf) + NF₂ (on 1 Hf and 1 O).", "r²SCAN+rVV10": -2.95, "HSE06-D3(BJ)": -2.66, "rev-vdW-DF2": -2.66, "RPBE": -1.77}, {"member": "PF₃", "note": "Its own record lists a doubt. Its path starts from an adduct with the surface, whose forming wasn't followed. Its path ends as F (on 1 Hf) + PF₂ (on 2 Hf and 1 O). It's to the lowest product found, which is at another bond or site than the path. The path's own is -1.49 eV in r²SCAN+rVV10. The lowest product found with no other bond of the gas parted is F (on 2 Hf) + PF₂ (on 1 Hf and 1 O).", "r²SCAN+rVV10": -2.5, "HSE06-D3(BJ)": -2.37, "rev-vdW-DF2": -2.11, "RPBE": -1.12, "ωB97M-V": -2.57}, {"member": "SF₄", "note": "Its path ends as F (on 1 Hf) + SF₃ (on 2 Hf and 1 O).", "r²SCAN+rVV10": -3.08, "HSE06-D3(BJ)": -2.86, "rev-vdW-DF2": -2.61, "RPBE": -1.43, "ωB97M-V": -2.91}, {"member": "SF₆", "note": "Its own record lists a doubt. Its path ends as 3 F (each on 1 Hf) + SF₃ (near the surface, with no covalent bond to it), where the SF₃ is held as a cation, with a Bader charge of +0.7. It's to the lowest product found, which is at another bond or site than the path. The path's own is -0.82 eV in r²SCAN+rVV10. The lowest product found with no other bond of the gas parted, no halogen in an anion's site and no new bond between anions is F (on 3 Hf) + SF₅ (on 1 Hf and 1 O). DFT also met a lower product, in which F110 has taken O107's site, for a reaction energy of -2.95 eV in r²SCAN+rVV10.", "r²SCAN+rVV10": -2.8, "HSE06-D3(BJ)": -2.63, "rev-vdW-DF2": -2.43, "RPBE": -1.31}, {"member": "SOCl₂", "note": "Its own record lists a doubt. Its path starts from an adduct with the surface, whose forming wasn't followed. Its path ends as Cl (on 1 Hf) + SOCl (on 2 Hf and 1 O). It's to the lowest product found, which is at another bond or site than the path. The path's own is -2.93 eV in r²SCAN+rVV10. The lowest product found with no other bond of the gas parted is another form of Cl (on 1 Hf) + SOCl (on 2 Hf and 1 O).", "r²SCAN+rVV10": -3.23, "HSE06-D3(BJ)": -3.3, "rev-vdW-DF2": -2.66, "RPBE": -1.16, "ωB97M-V": -3.48}], "agreement": {"margin": 0.03, "all methods but RPBE": {"on_each_member's_sign": {"agree": 17, "disagree": 0}, "on_each_pair's_order": {"agree": 124, "disagree": 6, "too_close_to_tell": 6}}, "all methods": {"on_each_member's_sign": {"agree": 16, "disagree": 1}, "on_each_pair's_order": {"agree": 101, "disagree": 24, "too_close_to_tell": 11}}, "HSE06-D3(BJ) against r²SCAN+rVV10": {"on_each_member's_sign": {"agree": 17, "disagree": 0}, "on_each_pair's_order": {"agree": 129, "disagree": 3, "too_close_to_tell": 4}, "mean_difference": 0.135, "mean_absolute_difference_as_percent_of_the_mean_size": 5.9, "mean_absolute_difference_in_changes_between_members_as_percent_of_their_mean_size": 20.2}, "rev-vdW-DF2 against r²SCAN+rVV10": {"on_each_member's_sign": {"agree": 17, "disagree": 0}, "on_each_pair's_order": {"agree": 131, "disagree": 3, "too_close_to_tell": 2}, "mean_difference": 0.407, "mean_absolute_difference_as_percent_of_the_mean_size": 14.6, "mean_absolute_difference_in_changes_between_members_as_percent_of_their_mean_size": 15.3}, "ωB97M-V against r²SCAN+rVV10": {"on_each_member's_sign": {"agree": 13, "disagree": 0}, "on_each_pair's_order": {"agree": 73, "disagree": 2, "too_close_to_tell": 3}, "mean_difference": -0.0438, "mean_absolute_difference_as_percent_of_the_mean_size": 3.2, "mean_absolute_difference_in_changes_between_members_as_percent_of_their_mean_size": 13.2}, "RPBE against r²SCAN+rVV10": {"on_each_member's_sign": {"agree": 16, "disagree": 1}, "on_each_pair's_order": {"agree": 107, "disagree": 21, "too_close_to_tell": 8}, "mean_difference": 1.43, "mean_absolute_difference_as_percent_of_the_mean_size": 51.5, "mean_absolute_difference_in_changes_between_members_as_percent_of_their_mean_size": 36.6}}}]}